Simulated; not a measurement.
{"formula": "Hf6MoFe5", "space_group": "Cmmm", "property": "magnetic ground state among collinear orders", "method": {"name": "r²SCAN", "program": "dft", "known_error": "On metals of V to Ni other than oxides and halides in our tests, it told rightly whether a magnet has a net moment or is an antiferromagnet in 82 of 96, made strong magnets' net moments 14% too large on average, and gave moments to 13 of 22 that have no magnetic order. Its competing phases and elements may have used any of our builds. Put on one zero, their energies agreed within 0.13 meV per atom in nine of ten, but about one magnetic run in fifty ended in another state."}, "notes": ["The moments are spins alone, and a site's is that within a sphere whose radius is about 0.4 of its atom's shortest bond.", "A label such as Hf1 counts that element's sites, in the structure's order.", "The values with spin–orbit coupling rest on a further run, with no atom moved and the spins started along c. All the others leave it out.", "Moments that are too large can reverse the polarisation's sign, as they do in iron.", "r²SCAN puts the magnetic metals Cr, Fe and Co too low in energy beside many of their compounds, so one that has been made can seem unstable, most of all where that element is among its competing phases.", "In our tests r²SCAN made most magnetic metals' net moments too large, a few by over half. A weak moment can be several times too large, and even a large one may not be real."], "caution": "Some of these results are doubtful; see the notes after them.", "structure": {"cell": {"a": 4.498, "b": 13.599, "c": 6.282}, "sites": [["Hf", "4k", 0, 0, 0.2524], ["Hf", "8n", 0, 0.3299, 0.2499], ["Mo", "2b", 0.5, 0, 0], ["Fe", "2c", 0.5, 0, 0.5], ["Fe", "4i", 0, 0.1685, 0], ["Fe", "4j", 0, 0.1668, 0.5]], "relaxed_in": "r²SCAN", "starting_structure": "a calculated one from the Alexandria database"}, "values": {"magnetic_order": "ferrimagnetic", "kind_of_order_is_decided_in_this_method": true, "net_moment_μB_per_formula_unit": 2.04, "magnetisation_T": 0.12, "site_moments_μB": {"Hf1": -0.17, "Hf2": -0.13, "Mo": 0.21, "Fe1": 2.03, "Fe2": -0.48, "Fe3": 1.36}, "spin_polarisation_at_fermi_level_percent": -54, "with_spin_orbit": {"sizes_of_spin_moments_μB": {"Hf": 0.15, "Mo": 0.19, "Fe": {"from": 0.48, "to": 2.01}}, "net_spin_moment_μB_per_formula_unit": 1.87}, "without_it_on_the_same_k_points": {"sizes_of_spin_moments_μB": {"Hf": 0.15, "Mo": 0.18, "Fe": {"from": 0.48, "to": 1.99}}, "net_spin_moment_μB_per_formula_unit": 1.74}, "list_of_orders": [{"order": "parallel spins on Fe1 and Fe3 with Fe2 opposed", "energy_meV_per_magnetic_atom": 0}, {"order": "spins opposed in none of the Fe3–Fe3 pairs at 3.19 Å and all of the Fe1–Fe1 pairs at 6.29 Å (1.3 to 2.1 μB on only 3/5 of the Fe)", "energy_meV_per_magnetic_atom": 14.7}, {"order": "spins opposed in all of the Fe2–Fe3 pairs at 3.14 Å, none of the Fe2–Fe2 pairs at 3.16 Å, half of the Fe3–Fe3 pairs at 3.19 Å, all of the Fe1–Fe2 pairs at 4.49 Å and none of the Fe1–Fe1 pairs at 6.29 Å (0.5 to 1.5 μB on only 4/5 of the Fe)", "energy_meV_per_magnetic_atom": 30}]}, "ground_state": {"method": "r²SCAN", "program": "dft", "energy_above_hull_meV_per_atom": 111}, "notes_on_the_results": {"notes": ["By their coarse meshes of k-points, the list's energies can be several meV off.", "The polarisation is averaged over about 0.1 eV, and is negative since it favours the minority spin.", "This is the lowest state found from 33 collinear starts. The list's distances and energies, per magnetic atom, are from rougher runs with fewer k-points, on the structure relaxed from parallel spins. With the two compared states relaxed and with the full k-points, the best other state whose large spins aren't parallel (spins opposed in none of the Fe2–Fe2 pairs at 3.16 Å, half of Fe1–Fe2 at 4.49 Å and all of Fe1–Fe1 at 6.29 Å) lies 13.0 meV per magnetic atom higher. The list leaves out further states, from +32 up. The atoms that count as magnetic here are 3/5 of the Fe."]}}